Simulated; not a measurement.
{"material": "amorphous SiO₂/largely crystalline HfO₂ with an oxide layer of 75% Sc and 25% Mg", "family": "dipole layers between amorphous silica and largely crystalline hafnia", "design": {"dopant": "Mg", "codopant": "Sc", "share": 75}, "added_cations_1e14_per_cm2": {"Mg": 1.81, "Sc": 5.44}, "method": "Learned potentials made this structure. NEP89 quenched the two films, and PET-MAD relaxed them, and then, with every mass set to 25 u, melted the middle of the stack at 5000 K, held it at 3200 K for 4.5 ps, cooled it to 1400 K in 9 ps and then to 100 K, and relaxed it. r²SCAN at 500 eV (PAW, Γ point, dipole correction) then relaxed it for up to 12 steps, towards 0.12 eV/Å. Atoms tagged 0 stayed where the potentials put them, and those tagged 2 moved as one body. The undoped stacks' and crystalline oxides' values were calculated beforehand in the DFT code, with the same PAW files. A threshold shift is the vacuum step of a blank, which is the same stack with a layer of HfO₂, less this stack's.", "check_against_measurements": "This method missed its check: for six elements, differences between mean shifts were 0.32 V off, where 0.25 was allowed and predicting no change gives 0.44. That supports a large change's direction, and not its size. The other quantities are unchecked. Measured with Sc alone, in other stacks: −0.05 V for a whole film of its oxide, with fixed charge taken out (Adachi et al., ECS Transactions 11(4), 157, 2007).", "limits": "There is no silicon channel, gate metal or fixed charge, and the layer was put at the interface by hand. The potentials have no explicit long-range electrostatics. PET-MAD's energies favour large dipoles more than r²SCAN's do, so it probably exaggerates differences between layers. The slab's free faces can set its gap. The melt's height is fixed by an assumed volume for each oxide, which the added thickness mostly repeats.", "note": "This is one small glass. Its step scatters from glass to glass by 0.6 to 1.2 V, depending on the layer, so only the mean of many is a prediction. A state's shares are as the DFT code divides it among the atoms, and another division would give other shares.", "zero_of_the_shifts": "The blank only adds HfO₂ to HfO₂, which should shift nothing, yet its vacuum step lies 0.26 ± 0.05 V from that of the stack with no layer, for an unknown cause. So the zero of these shifts is unsure by about that much, and those from the blank were mostly more negative than the measured ones. This layer's mean shift is negative from the blank and positive from the stack with no layer, so the calculation doesn't show which way it moves a threshold.", "threshold_shift_of_all_cells_V": {"mean": -0.183, "standard_error": 0.07, "cells": 128, "mean_from_the_stack_with_no_layer": 0.082}, "r2SCAN": {"vacuum_step_hafnia_less_silica_eV": -1.257, "slab_gap_eV": 4.501, "highest_filled_state_shares": {"O": 0.95, "Si": 0.02, "Hf": 0.0, "Sc": 0.02, "Mg": 0.0}, "lowest_empty_state_shares": {"O": 0.4, "Si": 0.0, "Hf": 0.6, "Sc": 0.01, "Mg": 0.0}, "threshold_shift_V": -0.125, "largest_force_left_eV_per_angstrom": 0.119, "dopants": {"Mg": {"effective_coordination_number": 4.08, "oxygen_bond_angstrom": 1.973, "share_of_its_oxygens_on_Si": 0.0, "share_of_its_oxygens_on_Hf": 0.89}, "Sc": {"effective_coordination_number": 4.13, "oxygen_bond_angstrom": 2.022, "share_of_its_oxygens_on_Si": 0.45, "share_of_its_oxygens_on_Hf": 0.6}}, "Si_O_Si_bridges": 43, "oxygens_on_one_Si": 10, "O_O_bonds": 0}, "structure_from_the_learned_potentials": {"cell_angstrom": [10.5, 10.5, 29.0], "elements": "O O O O O O O O Si O Si O O O Si O Si O O Si O Si O O Si Si Si O O O Si O O O Si O Si O O O Si O O O O O O O O Si Si Si Si O Si O O O O Si O O Si O Si O Si O O O Si Si Hf O O Hf Hf O O O O Hf O O O O O Hf O Hf O O O O Hf O O Hf O Hf O Hf O O O O O O Hf O O O O Hf Hf Hf O Hf O O Hf O O O Hf O Hf O O O Hf Hf O O Hf O Hf O O O Hf O Hf O O O Sc Sc Sc O O O Sc Sc O O Mg Mg O Sc O O O", "tags": "0010101011011011001010000001111001010101011010001010001011110011101010112121222212122121111211212112121222112222121121221121221221221121111212111111111111111111111", "positions_angstrom": [[5.346, 7.885, 5.726], [6.791, 5.822, 6.127], [10.363, 9.93, 11.877], [0.037, 2.566, 6.942], [5.864, 7.367, 12.656], [3.437, 4.273, 8.361], [5.638, 4.582, 12.416], [1.665, 0.792, 5.974], [2.403, 8.621, 10.472], [7.782, 3.092, 12.098], [1.586, 2.216, 6.737], [7.208, 4.791, 10.143], [8.89, 9.276, 9.822], [2.336, 8.826, 7.473], [8.441, 0.342, 9.555], [1.802, 3.653, 10.149], [7.77, 0.373, 6.575], [4.191, 5.452, 6.103], [4.61, 3.457, 14.701], [1.474, 7.513, 7.949], [7.488, 0.912, 10.745], [8.383, 5.905, 6.396], [7.542, 0.557, 8.171], [5.347, 9.317, 7.923], [9.937, 8.491, 6.186], [5.214, 8.133, 9.038], [2.143, 9.734, 6.112], [3.662, 8.904, 14.653], [7.924, 8.768, 12.115], [3.887, 8.545, 9.859], [0.549, 0.614, 10.918], [5.153, 6.782, 8.122], [8.458, 3.424, 8.262], [2.989, 3.686, 12.559], [2.932, 2.97, 9.176], [1.924, 10.282, 10.415], [5.375, 6.476, 6.525], [7.961, 0.865, 13.398], [8.534, 5.994, 8.022], [2.374, 8.28, 12.021], [9.028, 3.075, 6.764], [1.078, 9.584, 15.182], [9.779, 5.058, 10.092], [8.937, 9.77, 6.276], [8.369, 5.502, 12.364], [9.098, 7.178, 5.65], [3.725, 9.862, 5.671], [1.899, 6.135, 7.17], [9.955, 1.038, 9.766], [8.52, 4.809, 9.132], [6.37, 8.501, 11.671], [2.922, 4.879, 6.931], [5.168, 9.394, 6.294], [10.449, 7.977, 7.641], [7.728, 0.186, 14.845], [0.84, 8.941, 5.408], [6.401, 7.99, 10.102], [0.975, 1.934, 11.81], [10.036, 7.288, 11.516], [1.569, 3.518, 11.737], [6.382, 10.398, 5.861], [2.355, 1.893, 8.123], [9.311, 8.746, 11.324], [3.997, 2.179, 10.071], [7.19, 1.603, 12.188], [8.192, 1.866, 6.067], [4.266, 4.41, 13.359], [2.261, 3.598, 6.139], [1.575, 7.548, 9.566], [8.988, 4.465, 5.912], [9.834, 5.653, 11.603], [7.139, 4.546, 11.766], [3.97, 2.343, 23.167], [3.227, 0.737, 13.23], [2.681, 4.096, 23.537], [9.839, 9.305, 16.041], [1.304, 4.095, 22.067], [0.182, 9.345, 21.771], [7.962, 5.838, 21.577], [7.957, 9.34, 21.576], [6.627, 2.33, 17.716], [3.967, 9.343, 23.168], [6.18, 7.239, 15.842], [5.435, 5.844, 21.77], [5.121, 7.593, 23.588], [4.632, 5.656, 17.56], [2.708, 9.343, 21.585], [5.173, 3.714, 16.843], [1.54, 7.623, 19.992], [0.412, 4.105, 17.837], [6.23, 0.437, 15.414], [7.926, 7.592, 23.529], [6.565, 0.596, 19.788], [1.714, 5.798, 17.824], [1.304, 7.596, 22.069], [1.372, 2.278, 17.93], [2.676, 0.593, 23.539], [8.167, 9.459, 19.444], [7.333, 6.259, 17.795], [3.972, 5.843, 23.165], [9.799, 9.617, 18.013], [6.556, 4.094, 22.062], [4.034, 3.617, 18.738], [10.367, 7.596, 23.592], [5.123, 4.094, 23.59], [2.678, 7.596, 23.541], [9.725, 7.358, 16.517], [1.695, 4.068, 19.876], [9.215, 9.343, 23.16], [2.712, 5.847, 21.584], [0.185, 2.345, 21.771], [5.431, 9.345, 21.772], [7.088, 4.163, 19.925], [9.217, 2.344, 23.161], [5.506, 0.44, 17.781], [2.929, 9.192, 19.396], [5.118, 0.594, 23.592], [2.717, 2.212, 19.434], [7.925, 0.596, 23.525], [10.365, 0.594, 23.589], [5.65, 7.526, 17.906], [6.707, 7.596, 19.873], [7.928, 4.096, 23.538], [4.053, 7.432, 19.339], [6.548, 0.595, 22.06], [7.959, 2.352, 21.577], [0.289, 7.417, 18.408], [0.188, 5.846, 21.776], [10.37, 4.093, 23.591], [1.556, 0.473, 19.933], [1.302, 0.595, 22.067], [9.217, 5.842, 23.163], [8.832, 0.907, 15.862], [9.819, 4.264, 16.186], [6.551, 7.595, 22.059], [1.727, 8.83, 17.831], [3.174, 5.552, 19.166], [3.978, 0.583, 19.146], [4.371, 1.757, 16.589], [2.71, 2.341, 21.585], [8.094, 5.982, 19.577], [5.432, 2.345, 21.772], [7.769, 2.266, 19.498], [9.066, 0.721, 19.818], [9.88, 5.483, 18.854], [6.89, 9.352, 17.858], [4.237, 0.813, 11.455], [2.217, 9.545, 13.494], [8.408, 2.905, 16.393], [5.44, 9.804, 11.736], [9.278, 2.787, 18.249], [6.964, 4.288, 15.985], [4.88, 7.386, 14.289], [7.895, 6.199, 15.971], [8.251, 9.158, 14.869], [4.347, 9.195, 17.494], [2.755, 9.152, 16.286], [0.087, 0.875, 18.657], [5.633, 1.733, 12.652], [4.636, 1.408, 14.51], [3.82, 5.791, 14.0], [0.521, 4.698, 12.246], [9.258, 7.743, 19.68]]}, "structure_after_r2SCAN": {"cell_angstrom": [10.5, 10.5, 29.0], "elements": "O O O O O O O O Si O Si O O O Si O Si O O Si O Si O O Si Si Si O O O Si O O O Si O Si O O O Si O O O O O O O O Si Si Si Si O Si O O O O Si O O Si O Si O Si O O O Si Si Hf O O Hf Hf O O O O Hf O O O O O Hf O Hf O O O O Hf O O Hf O Hf O Hf O O O O O O Hf O O O O Hf Hf Hf O Hf O O Hf O O O Hf O Hf O O O Hf Hf O O Hf O Hf O O O Hf O Hf O O O Sc Sc Sc O O O Sc Sc O O Mg Mg O Sc O O O", "tags": "0010101011011011001010000001111001010101011010001010001011110011101010112121222212122121111211212112121222112222121121221121221221221121111212111111111111111111111", "positions_angstrom": [[5.346, 7.885, 5.726], [6.791, 5.822, 6.127], [10.361, 9.851, 11.856], [0.037, 2.566, 6.942], [5.949, 7.116, 12.528], [3.437, 4.273, 8.361], [5.656, 4.395, 12.427], [1.665, 0.792, 5.974], [2.407, 8.562, 10.462], [7.784, 2.947, 11.993], [1.586, 2.216, 6.737], [7.216, 4.783, 10.155], [8.926, 9.19, 9.774], [2.336, 8.826, 7.473], [8.434, 0.252, 9.536], [1.785, 3.611, 10.144], [7.77, 0.373, 6.575], [4.191, 5.452, 6.103], [4.557, 3.17, 14.626], [1.474, 7.513, 7.949], [7.44, 0.732, 10.728], [8.383, 5.905, 6.396], [7.542, 0.557, 8.171], [5.347, 9.317, 7.923], [9.937, 8.491, 6.186], [5.214, 8.133, 9.038], [2.143, 9.734, 6.112], [3.694, 9.004, 14.459], [7.925, 8.707, 12.055], [3.895, 8.58, 9.857], [0.527, 0.556, 10.898], [5.153, 6.782, 8.122], [8.458, 3.424, 8.262], [2.974, 3.572, 12.53], [2.932, 2.97, 9.176], [1.896, 10.204, 10.41], [5.375, 6.476, 6.525], [7.947, 0.736, 13.382], [8.534, 5.994, 8.022], [2.394, 8.139, 11.986], [9.028, 3.075, 6.764], [1.023, 9.284, 14.994], [9.778, 5.024, 10.098], [8.937, 9.77, 6.276], [8.382, 5.343, 12.416], [9.098, 7.178, 5.65], [3.725, 9.862, 5.671], [1.899, 6.135, 7.17], [9.926, 0.973, 9.756], [8.52, 4.809, 9.132], [6.38, 8.378, 11.661], [2.922, 4.879, 6.931], [5.168, 9.394, 6.294], [10.449, 7.977, 7.641], [7.7, -0.192, 14.697], [0.84, 8.941, 5.408], [6.424, 8.011, 10.059], [0.921, 1.875, 11.781], [10.013, 7.202, 11.542], [1.557, 3.439, 11.73], [6.382, 10.398, 5.861], [2.355, 1.893, 8.123], [9.314, 8.662, 11.287], [4.003, 2.154, 10.043], [7.177, 1.468, 12.158], [8.192, 1.866, 6.067], [4.267, 4.217, 13.351], [2.261, 3.598, 6.139], [1.588, 7.496, 9.556], [8.988, 4.465, 5.912], [9.829, 5.564, 11.628], [7.14, 4.425, 11.757], [3.968, 1.808, 22.864], [3.153, 0.666, 12.978], [2.679, 3.561, 23.234], [9.786, 8.826, 15.786], [1.302, 3.56, 21.764], [0.18, 8.81, 21.468], [7.96, 5.303, 21.274], [7.954, 8.805, 21.273], [6.648, 1.844, 17.453], [3.964, 8.808, 22.865], [6.053, 6.889, 15.584], [5.433, 5.309, 21.466], [5.119, 7.058, 23.285], [4.672, 5.178, 17.38], [2.706, 8.808, 21.282], [5.215, 3.279, 16.665], [1.528, 7.057, 19.682], [0.476, 3.557, 17.54], [6.197, 0.017, 15.244], [7.924, 7.057, 23.226], [6.576, 0.088, 19.501], [1.734, 5.275, 17.545], [1.302, 7.061, 21.766], [1.416, 1.721, 17.63], [2.674, 0.058, 23.236], [8.181, 8.918, 19.159], [7.343, 5.893, 17.478], [3.97, 5.308, 22.862], [9.802, 9.055, 17.751], [6.553, 3.56, 21.759], [4.039, 3.145, 18.533], [10.365, 7.061, 23.289], [5.12, 3.559, 23.287], [2.676, 7.061, 23.238], [9.687, 6.868, 16.16], [1.668, 3.538, 19.589], [9.213, 8.808, 22.857], [2.71, 5.312, 21.281], [0.182, 1.81, 21.468], [5.429, 8.81, 21.469], [7.094, 3.643, 19.611], [9.215, 1.809, 22.858], [5.522, -0.038, 17.547], [2.906, 8.687, 19.115], [5.116, 0.06, 23.289], [2.738, 1.695, 19.144], [7.923, 0.061, 23.222], [10.363, 0.059, 23.286], [5.612, 7.064, 17.677], [6.704, 7.077, 19.6], [7.926, 3.562, 23.235], [4.041, 6.952, 19.111], [6.546, 0.06, 21.757], [7.957, 1.817, 21.274], [0.279, 6.871, 18.086], [0.185, 5.311, 21.473], [10.367, 3.558, 23.288], [1.547, -0.055, 19.638], [1.3, 0.06, 21.764], [9.214, 5.307, 22.86], [8.812, 0.402, 15.768], [10.022, 3.574, 15.835], [6.549, 7.06, 21.756], [1.722, 8.297, 17.54], [3.15, 5.075, 18.94], [3.987, 0.077, 18.914], [4.336, 1.33, 16.408], [2.708, 1.806, 21.282], [8.083, 5.457, 19.246], [5.43, 1.81, 21.469], [7.801, 1.749, 19.2], [9.077, 0.187, 19.523], [9.839, 4.956, 18.456], [6.887, 8.865, 17.59], [4.274, 0.682, 11.318], [2.122, 9.513, 13.331], [8.471, 2.455, 16.109], [5.395, 9.613, 11.892], [9.321, 2.299, 17.992], [7.025, 3.88, 15.774], [4.806, 7.322, 14.064], [7.756, 5.854, 15.612], [8.187, 8.772, 14.61], [4.32, 8.73, 17.262], [2.718, 8.912, 16.07], [0.087, 0.358, 18.351], [5.618, 1.577, 12.579], [4.573, 1.003, 14.372], [3.853, 5.633, 13.95], [0.521, 4.623, 12.253], [9.262, 7.19, 19.383]]}, "run_times": ["melt and quench of 2 cells with the learned potential PET-MAD, 64 runs (163 atoms): 2,967 to 6,470 s each on 4 vCPUs (AMD EPYC, Intel Xeon).", "r²SCAN relaxation, 128 runs (163 atoms): 99 to 826 s each on 16 vCPUs (AMD EPYC, Intel Xeon).", "HSE06 single point, 4 runs (163 atoms): 669 to 952 s each on 16 vCPUs (Intel Xeon)."]}